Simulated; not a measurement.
{"material": "amorphous PTaO₅ on monolayer WSe₂", "family": "amorphous insulators on monolayer channels", "design": {"channel": "WSe2", "host": "P", "guest": "Ta", "share": 0.5, "nitrogen": 0}, "what": "one cell of amorphous PTaO₅", "formula": "Ta15O75P15", "method": "Quenched from the melt with the learned potential PET-MAD, which also gave the vibrations, and relaxed with its cell in r²SCAN (our DFT code). The gap with vibrations is from one snapshot, so its difference from the gap at rest is noisy. A gap is at Γ. It passes over one filled level for every 20 anions, and up to as many empty ones that are spread over fewer than ten atoms. The optical permittivity is from r²SCAN in VASP.", "check_against_measurements": {"summary": "This method failed its check, against 20 barriers for holes by photoemission on MoS₂ and WS₂ of one or more layers. A change of insulator was 1.31 eV off (root mean square), where 0.5 was allowed and predicting no change gives 1.28. The values were 1.0 eV off, and the worst, one each of TiO₂ and ZnO, 2.5 eV. Three changes of channel on silica were 0.95 eV off, against 0.57. Six conduction edges by internal photoemission were from 0.4 eV too low to 1.4 eV too high. These figures are from before hydrogen was tethered to the anions in the melt. The channel's gap, which the barrier for electrons subtracts, is unchecked, as are the density, the permittivity and the bonds.", "properties": {}}, "caveats": ["By our own rule, a cell is partly crystallised if its cations' strongest Bragg peak is over half a perfect crystal's. Glassy ones have 0.15 to 0.4 of it, and some lie between.", "The hybrid's gaps of these glasses can miss those of real films by about 2 eV either way. Silica's is 9.9 eV against a measured 8.9 (Afanas'ev and Stesmans, 2000)."], "quench_ps": 13.8, "partly_crystallised": false, "density_g_cm3": 4.449, "optical_permittivity_zz": 2.843, "gap_ev": {"r2scan": 3.661, "hse06": 4.799, "dielectric_dependent_pbe0": 6.55, "dielectric_dependent_pbe0_with_vibrations": 6.2}, "cations": {"P": {"anions_around": 4.0, "median_bond_angstrom": 1.544}, "Ta": {"anions_around": 5.533, "median_bond_angstrom": 1.96}}, "largest_force_left_ev_angstrom": 0.037, "structure_from_learned_potential": {"lattice_angstrom": [[11.867, 0.0, 0.0], [0.0, 11.867, 0.0], [0.0, 0.0, 11.867]], "sites_fractional": [["O", 0.6978, 0.068, 0.8844], ["P", 0.303, 0.7449, 0.4444], ["Ta", 0.5501, 0.019, 0.8919], ["O", 0.3309, 0.3454, 0.4423], ["P", 0.542, 0.5513, 0.1065], ["O", 0.2083, 0.3641, 0.9293], ["O", 0.3606, 0.4225, 0.6825], ["P", 0.196, 0.0518, 0.018], ["O", 0.4315, 0.1005, 0.8096], ["O", 0.772, 0.7416, 0.9551], ["Ta", 0.2783, 0.329, 0.5757], ["O", 0.4287, 0.497, 0.0743], ["O", 0.1705, 0.8783, 0.2442], ["Ta", 0.8517, 0.0624, 0.9577], ["O", 0.0359, 0.3656, 0.053], ["O", 0.7584, 0.1443, 0.0819], ["O", 0.9062, 0.9972, 0.0841], ["O", 0.2437, 0.7736, 0.9085], ["O", 0.2334, 0.9752, 0.6738], ["Ta", 0.7486, 0.4052, 0.234], ["O", 0.8257, 0.5423, 0.1935], ["O", 0.9808, 0.1237, 0.8975], ["P", 0.8911, 0.7912, 0.9359], ["O", 0.7007, 0.3863, 0.8551], ["O", 0.6019, 0.7453, 0.6501], ["O", 0.9823, 0.1988, 0.6622], ["O", 0.1167, 0.958, 0.0493], ["O", 0.2448, 0.025, 0.9024], ["O", 0.4915, 0.0953, 0.0275], ["O", 0.6681, 0.0285, 0.2387], ["O", 0.911, 0.3569, 0.5346], ["Ta", 0.9361, 0.6147, 0.28], ["O", 0.5491, 0.4863, 0.7532], ["Ta", 0.0167, 0.9024, 0.1746], ["O", 0.2448, 0.6911, 0.1626], ["O", 0.4017, 0.7703, 0.7288], ["O", 0.0277, 0.397, 0.8067], ["O", 0.317, 0.1842, 0.6204], ["Ta", 0.2818, 0.1004, 0.7569], ["O", 0.8712, 0.9112, 0.8869], ["Ta", 0.7347, 0.8812, 0.2757], ["O", 0.9484, 0.7119, 0.8521], ["O", 0.7491, 0.6435, 0.517], ["O", 0.559, 0.8919, 0.9903], ["O", 0.1712, 0.2056, 0.7974], ["O", 0.6952, 0.8114, 0.1461], ["Ta", 0.985, 0.553, 0.7979], ["P", 0.2353, 0.7665, 0.2584], ["O", 0.1707, 0.7781, 0.6718], ["O", 0.0431, 0.0616, 0.2419], ["Ta", 0.2633, 0.6994, 0.7863], ["P", 0.0978, 0.4008, 0.1607], ["O", 0.0727, 0.9192, 0.5401], ["O", 0.4478, 0.1113, 0.2399], ["Ta", 0.9832, 0.1948, 0.2942], ["O", 0.1165, 0.336, 0.5623], ["O", 0.3536, 0.656, 0.5112], ["P", 0.8034, 0.3934, 0.9408], ["O", 0.6702, 0.2497, 0.238], ["O", 0.9431, 0.5647, 0.4281], ["Ta", 0.8271, 0.499, 0.5273], ["O", 0.7543, 0.3877, 0.0573], ["O", 0.8659, 0.5036, 0.9117], ["O", 0.3534, 0.793, 0.3274], ["O", 0.9245, 0.5551, 0.6575], ["Ta", 0.0613, 0.2742, 0.903], ["P", 0.6442, 0.3888, 0.7335], ["O", 0.1481, 0.1702, 0.0243], ["O", 0.4254, 0.3748, 0.8822], ["P", 0.6911, 0.6979, 0.4133], ["O", 0.5468, 0.9126, 0.7717], ["O", 0.0058, 0.7465, 0.2397], ["Ta", 0.3279, 0.3788, 0.0231], ["P", 0.73, 0.14, 0.2074], ["O", 0.0111, 0.1967, 0.4493], ["P", 0.0018, 0.2686, 0.5631], ["P", 0.4091, 0.1207, 0.1248], ["P", 0.1753, 0.8835, 0.5963], ["O", 0.8864, 0.3237, 0.2465], ["O", 0.877, 0.29, 0.919], ["O", 0.5197, 0.6782, 0.1312], ["O", 0.8845, 0.9115, 0.2775], ["P", 0.4241, 0.4629, 0.788], ["O", 0.5969, 0.4786, 0.1967], ["O", 0.5929, 0.2815, 0.7039], ["Ta", 0.6184, 0.7432, 0.0092], ["O", 0.7247, 0.4453, 0.6502], ["O", 0.1886, 0.7117, 0.3776], ["O", 0.2777, 0.8584, 0.5103], ["O", 0.9575, 0.7967, 0.0455], ["P", 0.531, 0.7829, 0.7425], ["O", 0.6731, 0.8319, 0.4193], ["O", 0.1363, 0.5908, 0.7906], ["O", 0.1007, 0.2988, 0.2428], ["O", 0.5582, 0.7238, 0.8592], ["O", 0.5935, 0.639, 0.3684], ["O", 0.6209, 0.5686, 0.0041], ["O", 0.2226, 0.4288, 0.1389], ["O", 0.8345, 0.1281, 0.2852], ["O", 0.0466, 0.5049, 0.2163], ["O", 0.2984, 0.0462, 0.1039], ["O", 0.7974, 0.7116, 0.3275], ["O", 0.3692, 0.2447, 0.0901], ["O", 0.7512, 0.442, 0.392], ["O", 0.3688, 0.5694, 0.83]]}, "structure_after_r2scan": {"lattice_angstrom": [[11.824, 0.147, -0.109], [0.147, 11.776, 0.124], [-0.109, 0.124, 11.742]], "sites_fractional": [["O", 0.7128, 0.0809, 0.8715], ["P", 0.2471, 0.742, 0.4908], ["Ta", 0.5651, 0.0313, 0.88], ["O", 0.3354, 0.358, 0.4349], ["P", 0.5419, 0.5606, 0.098], ["O", 0.2127, 0.3776, 0.9317], ["O", 0.3581, 0.4214, 0.6802], ["P", 0.2138, 0.0438, 0.0093], ["O", 0.4293, 0.1036, 0.8144], ["O", 0.7784, 0.7523, 0.9459], ["Ta", 0.284, 0.3295, 0.5675], ["O", 0.425, 0.5131, 0.0684], ["O", 0.1744, 0.8575, 0.2575], ["Ta", 0.8664, 0.0762, 0.9483], ["O", 0.0444, 0.3557, 0.0567], ["O", 0.7693, 0.1446, 0.0777], ["O", 0.9287, 0.005, 0.0738], ["O", 0.2401, 0.7319, 0.9351], ["O", 0.1881, 0.0119, 0.6571], ["Ta", 0.7501, 0.4026, 0.2274], ["O", 0.8279, 0.5398, 0.1846], ["O", 0.0025, 0.1253, 0.8896], ["P", 0.898, 0.7996, 0.9263], ["O", 0.7044, 0.3776, 0.8492], ["O", 0.546, 0.7543, 0.628], ["O", 0.9922, 0.2007, 0.6711], ["O", 0.1427, 0.9522, 0.0608], ["O", 0.236, 0.0131, 0.8859], ["O", 0.5244, 0.1068, 0.0253], ["O", 0.6718, 0.0277, 0.229], ["O", 0.9136, 0.3498, 0.5298], ["Ta", 0.9366, 0.607, 0.2768], ["O", 0.5522, 0.481, 0.7394], ["Ta", 0.0268, 0.8969, 0.1703], ["O", 0.268, 0.6641, 0.2055], ["O", 0.384, 0.8149, 0.758], ["O", 0.0308, 0.3976, 0.8076], ["O", 0.3283, 0.1819, 0.6099], ["Ta", 0.2816, 0.1041, 0.7487], ["O", 0.8799, 0.9213, 0.8767], ["Ta", 0.7398, 0.8783, 0.2693], ["O", 0.9513, 0.7149, 0.8448], ["O", 0.7436, 0.6397, 0.5168], ["O", 0.5668, 0.9007, 0.977], ["O", 0.1916, 0.2214, 0.7966], ["O", 0.702, 0.8119, 0.1375], ["Ta", 0.9871, 0.5556, 0.7931], ["P", 0.2339, 0.7441, 0.2908], ["O", 0.1457, 0.8207, 0.7272], ["O", 0.0494, 0.0509, 0.2483], ["Ta", 0.2568, 0.708, 0.7928], ["P", 0.1056, 0.3897, 0.1676], ["O", 0.0027, 0.9231, 0.5908], ["O", 0.4549, 0.1067, 0.2337], ["Ta", 0.9865, 0.1845, 0.2998], ["O", 0.1205, 0.3312, 0.5551], ["O", 0.2812, 0.6684, 0.5885], ["P", 0.8062, 0.3888, 0.9369], ["O", 0.6726, 0.2485, 0.2305], ["O", 0.9433, 0.5575, 0.4283], ["Ta", 0.8258, 0.4925, 0.5229], ["O", 0.7549, 0.3844, 0.0526], ["O", 0.8665, 0.4989, 0.9071], ["O", 0.3296, 0.7745, 0.3899], ["O", 0.9187, 0.5523, 0.6545], ["Ta", 0.0727, 0.2753, 0.905], ["P", 0.6442, 0.3782, 0.7272], ["O", 0.1689, 0.165, 0.0213], ["O", 0.4308, 0.3864, 0.8822], ["P", 0.6877, 0.6963, 0.4087], ["O", 0.5601, 0.926, 0.7566], ["O", 0.0079, 0.7357, 0.2303], ["Ta", 0.3344, 0.3856, 0.0248], ["P", 0.7356, 0.138, 0.2021], ["O", 0.0151, 0.1819, 0.4574], ["P", 0.0084, 0.2633, 0.5644], ["P", 0.4302, 0.1204, 0.113], ["P", 0.1194, 0.9046, 0.6284], ["O", 0.8889, 0.3175, 0.2464], ["O", 0.8829, 0.282, 0.9221], ["O", 0.5243, 0.6888, 0.1215], ["O", 0.8905, 0.905, 0.2663], ["P", 0.427, 0.4681, 0.7796], ["O", 0.5978, 0.4823, 0.1883], ["O", 0.5923, 0.27, 0.7046], ["Ta", 0.6247, 0.7491, 0.9966], ["O", 0.7249, 0.4286, 0.6411], ["O", 0.1614, 0.6896, 0.4], ["O", 0.1971, 0.8599, 0.5241], ["O", 0.9681, 0.801, 0.0363], ["P", 0.5137, 0.8025, 0.7363], ["O", 0.6724, 0.8307, 0.4128], ["O", 0.136, 0.5933, 0.7729], ["O", 0.1057, 0.2866, 0.2512], ["O", 0.5627, 0.7335, 0.8445], ["O", 0.59, 0.6396, 0.362], ["O", 0.6189, 0.5731, 0.9932], ["O", 0.2306, 0.4152, 0.1491], ["O", 0.8375, 0.1209, 0.287], ["O", 0.0504, 0.4945, 0.2192], ["O", 0.3327, 0.0361, 0.0737], ["O", 0.7969, 0.7062, 0.3243], ["O", 0.3821, 0.2434, 0.0774], ["O", 0.7503, 0.4408, 0.3857], ["O", 0.3793, 0.5828, 0.8088]]}, "run_times": ["r²SCAN and HSE06 on the channel in our DFT code, 2 runs (3 to 12 atoms): 24 to 45 s each on 16 vCPUs (AMD EPYC, Intel Xeon).", "melt, quench and vibrations of the glass with PET-MAD, 6 runs (105 atoms): 805 to 1,474 s each on 4 vCPUs (AMD EPYC, Intel Xeon).", "r²SCAN relaxation of the glass in our DFT code, 6 runs (105 atoms): 225 to 546 s each on 16 vCPUs (AMD EPYC, Intel Xeon).", "levels of the glass in our DFT code, once with HSE06 and twice with dielectric-dependent PBE0, 6 runs (105 atoms): 241 to 330 s each on 16 vCPUs (AMD EPYC).", "melt and quench of the film with PET-MAD, 16 runs (138 atoms): 1,509 to 2,746 s each on 4 vCPUs (AMD EPYC).", "relaxation of the sheet on the film with PET-MAD and D3, 16 runs (174 atoms): 357 to 805 s each on 4 vCPUs (AMD EPYC, Intel Xeon).", "r²SCAN+rVV10 relaxation of the stack in our DFT code, 16 runs (174 atoms): 94 to 498 s each on 16 vCPUs (AMD EPYC, Intel Xeon)."]}